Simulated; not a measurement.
{"formula": "Cs3Fe2F9", "space_group": "P6_3/mmc", "property": "magnetocrystalline anisotropy and orbital moments", "method": {"name": "r²SCAN with spin–orbit coupling, in the projected form, by second variation", "program": "dft", "known_error": "On insulators with first-row d³ or high-spin d⁵ ions in our tests, it missed the measured anisotropy by up to 0.35 meV per magnetic atom. On eight of those in the DFT code, second variation missed by up to 0.13 meV, which was half of that crystal's measured value, and gave the wrong sign for one with a tiny anisotropy. r²SCAN has no unique form for spins that can tilt. On 60 random magnets with small cells, in the DFT code but with older PAW data and coarser k-meshes, the spin–orbit part in its multicollinear form, which we trust less, differed from the projected form's by a median of 21%, and had the other sign for 6. In the projected form, second variation came within 10% of self-consistent runs for 56 of the 58 of those that had both."}, "notes": ["These values belong to the calculated collinear order, which may well not be the real one, and another order would have others.", "The anisotropy is for 0 K, and includes the dipolar energy. We haven't tested the orbital moments against measurements.", "An element's sites are numbered as they come in the structure.", "The remaining notes are on the crystal's structure and ground state.", "The crystal's relaxation began in space group P-62c with 28 atoms in the primitive cell, and ended within 0.03 Å of the higher symmetry of space group P6_3/mmc.", "In our tests on five chlorides and bromides, the gap in r²SCAN with a U was up to 1.5 eV too narrow. We have tested no fluoride, whose gap may be several eV too narrow.", "r²SCAN+U can choose the wrong magnetic order, or give one to a crystal that really has none."], "caution": "Some of these results are doubtful; see the notes after them.", "structure": {"cell": {"a": 6.34, "c": 14.755}, "sites": [["Cs", "2c", "1/3", "2/3", 0.25], ["Cs", "4f", "1/3", "2/3", 0.5687], ["Fe", "4e", 0, 0, 0.1513], ["F", "6h", 0.867, 0.734, 0.25], ["F", "12k", 0.151, 0.302, 0.093]], "relaxed_in": "r²SCAN+U (U = 2.5 eV on Fe)", "starting_structure": "a calculated one from the Materials Project"}, "values": {"anisotropy_constant_MJ_per_m3": 0.022, "anisotropy_energy_meV_per_magnetic_atom": 0.017, "easy_axis": "c", "direction_is_clear_of_the_known_error": false, "orbital_moments_μB": {"spins along c": {"Fe": 0.013}, "spins along a": {"Fe": 0.012}}}, "ground_state": {"method": "r²SCAN+U", "program": "dft", "energy_above_hull_meV_per_atom": 0, "magnetic_order": "antiferromagnetic", "kind_of_order_is_decided_in_this_method": false}, "notes_on_the_results": {"notes": ["In the calculated order, spins are parallel out to 2.91 Å, and opposed in all of the Fe–Fe pairs at 4.46 Å and in none at 6.34 Å. The real crystal's pattern can be another.", "Spin–orbit coupling is added to the collinear state by second variation. In r²SCAN the spin moments within atomic spheres are Fe ±3.92, F1 ±0.13, F2 ±0.15 μB. This calculation leaves out the U, so its moments and gap differ from the ground state's. Without spin–orbit coupling, and on a rough k-mesh, the gap is about 2.9 eV.", "The easy axis comes out as c. Spins at right angles to it, along a, cost 0.0174 meV per magnetic atom more, so K = 0.0217 MJ/m³. K is less than semilocal functionals usually miss by in an insulator, so which direction is easier isn't settled.", "In meV per magnetic atom, the energy along a less that along c is made of +0.0320 from spin–orbit coupling in second variation and −0.0146 from the dipolar fields between the atoms (without a sample's shape). Half the change in each element's spin–orbit energy is Cs −0.0018, Fe +0.0128, F +0.0204. That splits what two elements cause together equally between them, and would add up to the first part if second order were exact.", "Orbital moments are means over a site's atoms, projected on orthogonalised (Löwdin) atomic orbitals, in second variation, and positive where parallel to the atom's spin.", "The dipolar part is summed over the spin density of the run without spin–orbit coupling. It leaves out each atom's field on itself, taking an atom to be all the points that lie nearest to it. With touching spheres as the atoms, it would be −0.0110 meV per magnetic atom, in place of −0.0146.", "In its projected form, r²SCAN sees the spin density only along the direction that is being tested, so a tilt of the spins away from that direction has no exchange field.", "The finest k-mesh has 256 points, with a smearing of 0.05 eV. The directions are compared by their free energies at that smearing. The PAW data and the cutoff, of 627 eV, are the defaults of the DFT code.", "The remaining notes are on the crystal's structure and ground state.", "The magnetic order is undecided, since the lowest states are too close to rank with confidence."]}, "run_times": {"this_property": ["r²SCAN single point (28 atoms, 32 k-points, spin-polarised): 24 s on 8 vCPUs (Intel Xeon).", "NumPy and SciPy, dipolar sum over the spin density: 27 s on 8 vCPUs (Intel Xeon).", "r²SCAN single point with force-theorem magnetic anisotropy, continued from the converged state, 2 runs (28 atoms, 32 k-points, spin-polarised): 73 s and 2.8 min (256-point k-mesh for the non-self-consistent bands) on 8 vCPUs (Intel Xeon).", "Together these used 39 vCPU-minutes."]}}